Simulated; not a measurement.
{"formula": "C14H10FN3O", "space_group": "P-1", "property": "Bader charges", "method": {"name": "r²SCAN+rVV10, with Bader's analysis of the density", "program": "our DFT code", "known_error": "In our tests on over 100 crystals, our DFT code's and VASP's mean charges of an element differed by 0.01 e in the median, and by about 0.3 e at most, in perchlorates, where our DFT code's match a calculation with all the electrons."}, "notes": ["Sites are numbered by element in the order of the structure's list, and are given only where an element's atoms differ by 0.05 e or more.", "A Bader charge is not an oxidation state: in a salt it's usually smaller, and in an alloy it also counts how the atoms share the space.", "Our own script averages the atoms' charges, and gives any maximum of the density on a bond between two like atoms of a non-metal or metalloid to those atoms."], "caution": "The crystal's structure or ground state is in some doubt; see the notes after the results.", "values": {"mean_charges_e": {"C": 0.23, "H": 0.16, "O": -1.24, "N": -0.94, "F": -0.7}, "charges_of_unlike_sites_e": {"C1": -0.02, "C2": 0.61, "C3": 0.02, "C4": 0.37, "C5": 0.37, "C6": -0.03, "C7": 0.01, "C8": 0.01, "C9": -0.04, "C10": 1.45, "C11": -0.01, "C12": 0.03, "C13": 0.46, "C14": -0.05, "H1": 0.06, "H2": 0.07, "H3": 0.49, "H4": 0.07, "H5": 0.08, "H6": 0.04, "H7": 0.09, "H8": 0.53, "H9": 0.09, "H10": 0.05, "N1": -0.79, "N2": -0.69, "N3": -1.34}, "mean_basin_volumes_Å3": {"C": 10.0, "H": 5.8, "O": 17.5, "N": 13.0, "F": 16.5}}, "structure": {"cell": {"a": 6.137, "b": 9.116, "c": 10.945, "alpha": 66.77, "beta": 79.71, "gamma": 87.21}, "sites": [["C", "2i", 0.0284, 0.4058, 0.375], ["C", "2i", 0.0193, 0.7795, 0.0777], ["C", "2i", 0.0113, 0.9604, 0.3181], ["C", "2i", 0.0589, 0.354, 0.1736], ["C", "2i", 0.0653, 0.9017, 0.218], ["C", "2i", 0.0669, 0.6476, 0.7062], ["C", "2i", 0.0873, 0.1894, 0.8067], ["C", "2i", 0.2014, 0.0724, 0.6052], ["C", "2i", 0.2466, 0.4632, 0.3364], ["C", "2i", 0.243, 0.8542, 0.0372], ["C", "2i", 0.2794, 0.4075, 0.1356], ["C", "2i", 0.2977, 0.2247, 0.7289], ["C", "2i", 0.3482, 0.1637, 0.6302], ["C", "2i", 0.3706, 0.4639, 0.2164], ["H", "2i", 0.0681, 0.6, 0.53], ["H", "2i", 0.1288, 1.0321, 0.3351], ["H", "2i", 0.1983, 0.7484, 0.8731], ["H", "2i", 0.2365, 0.693, 0.6757], ["H", "2i", 0.2537, 0.0279, 0.5265], ["H", "2i", 0.3208, 0.5041, 0.4006], ["H", "2i", 0.3762, 0.4017, 0.045], ["H", "2i", 0.3906, 0.9999, 0.1109], ["H", "2i", 0.4201, 0.292, 0.7468], ["H", "2i", 0.5414, 0.5077, 0.1853], ["O", "2i", 0.3852, 0.8569, 0.9398], ["N", "2i", 0.04, 0.7014, 0.9055], ["N", "2i", 0.0752, 0.288, 0.9853], ["N", "2i", 0.2621, 0.9228, 0.1255], ["F", "2i", 0.446, 0.805, 0.4465]], "relaxed_in": "r²SCAN+rVV10", "starting_structure": "a measured one from the Crystallography Open Database"}, "ground_state": {"method": "r²SCAN+rVV10", "program": "our DFT code", "energy_above_hull_meV_per_atom": 272, "magnetic_order": "none"}, "notes_on_the_results": {"notes": ["The basins leave out 2% of the cell, where the density is under 0.001 electrons per bohr³.", "The remaining notes are on the crystal's structure and ground state.", "Its volume ends 8% smaller and its cell's c ends 6% shorter than in the measured structure from which it began. The calculation leaves out thermal and zero-point expansion.", "In our tests on crystals of molecules, so narrow a gap in r²SCAN+rVV10 was typically 25 to 40% narrower than HSE06's, which may itself be too narrow."]}, "run_times": {"this_property": ["Our DFT code, r²SCAN+rVV10 single point with Bader charges (58 atoms, 84 k-points): 37 s on 16 vCPUs (AMD EPYC)."]}}